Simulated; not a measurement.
{"formula": "FePS3", "space_group": "C2/m", "property": "refractive index and optical absorption", "method": {"name": "r²SCAN+rVV10 by independent particles, moved to HSE06's gap, without excitons, local fields, phonons or spin–orbit coupling", "program": "dft", "known_error": "We have no test on magnets, and in our tests on 54 other crystals with direct gaps over 1.2 eV, it missed the refractive index measured below the gap by 3% on average."}, "notes": ["HSE06 can open a false gap in a magnetic chalcogenide, pnictide or intermetallic compound of V, Cr, Fe, Co or Ni that is really a metal, or make a real gap far too wide: in one of our tests three times the measured one.", "The onsets share the error of HSE06's gap. In our tests on 44 magnetic insulators of 3d metals, HSE06 missed the measured gap, mostly an edge of absorption, by 0.7 eV on average, and was usually too wide.", "The remaining notes are on the crystal's structure and ground state.", "r²SCAN's large moments can open a gap in a chalcogenide or pnictide of Fe, Co or Ni that is really a metal, as FeSe is, though a real gap may also be over twice as wide.", "r²SCAN+rVV10 can choose the wrong magnetic order, or give one to a crystal that really has none."], "caution": "Some of these results are doubtful; see the notes after them.", "values": {"refractive_index_at_long_wavelengths": 2.54, "electronic_permittivity": 6.43, "refractive_index_at_589_nm": 2.73, "refractive_index_at_589_nm_by_polarisation": {"perpendicular to the ab plane": 2.26, "along b": 2.75, "along a": 3.1}, "birefringence_at_long_wavelengths": 0.582, "birefringence_at_589_nm": 0.84, "abbe_number": 6.2, "onset_of_direct_absorption_at_1_per_μm_eV": 2.77, "onset_above_band_gap_eV": 0.11, "onset_of_direct_absorption_at_10_per_μm_eV": 2.81, "direct_absorption_at_589_nm_per_μm": 0, "efficiency_of_an_ideal_solar_cell_0.5_μm_thick_by_direct_absorption_percent": 7.2}, "structure": {"cell": {"a": 5.864, "b": 10.302, "c": 6.697, "beta": 107.3}, "sites": [["Fe", "4g", 0, 0.1762, 0], ["P", "4i", 0.4467, 0, 0.829], ["S", "4i", 0.239, 0, 0.2395], ["S", "8j", 0.2476, 0.3336, 0.2481]], "relaxed_in": "r²SCAN+rVV10", "starting_structure": "a measured one from the Crystallography Open Database"}, "ground_state": {"method": "r²SCAN+rVV10", "program": "dft", "energy_above_hull_meV_per_atom": 6, "magnetic_order": "antiferromagnetic"}, "notes_on_the_results": {"notes": ["Every transition is moved up by 2.16 eV, which makes the least direct gap 2.77 eV, as in HSE06. The band gap in HSE06 is 2.66 eV, and without phonons nothing is absorbed between the two.", "The transition across r²SCAN+rVV10's least direct gap is forbidden or nearly so: its Kane energy 2|p|²/m is under 0.01 eV. The first transition at that point whose mean Kane energy is 1 eV or more lies 2.20 eV higher. But absorption is strong just above that gap, so the transition across the least direct gap doesn't describe the edge.", "Some polarisation reaches 1 per μm at 2.77 eV, and at 3.23 eV all of them do, a spread of 0.47 eV. The first polarisation lies along a and the last at 8° from c, 83° apart.", "Up to 10 eV, the mean ε₂, smoothed, has 6 peaks, of which the lowest in energy and the most prominent are 5.3 at 2.9 eV, 4.4 at 3.6 eV, 7.0 at 5.2 eV and 9.5 at 8.0 eV.", "Sunlight (AM1.5G) offers 4.4 mA/cm² above the band gap of 2.66 eV, of which a film 500 nm thick on a mirror, with no reflection at its front, absorbs 3.3 by direct transitions. With only the radiative loss of a perfect absorber with that gap, a film's efficiency would be 7.2%. That is as uncertain as the absorption near the edge.", "The shift exceeds the gap that it corrects, so the strength of the absorption near the edge is uncertain. Where that absorption is strong, the index is uncertain too, even at long wavelengths. In a magnet one shift for all transitions is crude, and those within an ion's own shell, which colour many such crystals, are missing. Local fields would lower the index and the absorption most for light polarised perpendicular to its layers. In our tests on four layered semiconductors, that index less the one within the layers was 0.2 to 0.6 too high, so a large birefringence may be half the real one, and a small one many times too small or of the wrong sign."]}, "run_times": {"this_property": ["HSE06 single point with band energies (20 atoms, 24 k-points, bands at 2 k-points, spin-polarised): 62 s on 16 vCPUs (AMD EPYC).", "r²SCAN+rVV10 single point with independent-particle optics, stopped by an error (20 atoms, 120 k-points, 95 empty bands, spin-polarised): 73 s on 16 vCPUs (AMD EPYC).", "r²SCAN+rVV10 single point with independent-particle optics, 2 runs (20 atoms, 120 k-points, spin-polarised): 44 s (1 k-point for the optics, 48 empty bands) and 15 min (95 empty bands) on 16 vCPUs (AMD EPYC).", "Together these used 4.8 vCPU-hours."]}}